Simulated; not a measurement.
{"formula": "Ba2Ni2Rh", "space_group": "R-3m", "property": "optical response and colour of a metal", "method": {"name": "r²SCAN+rVV10", "program": "dft", "known_error": "In our tests on 21 metals, its reflectance near 633 nm missed the measured one by 4 percentage points in the median, but by 19 to 28 in copper, TiN and AuAl₂, and in an earlier test by 38 in VN."}, "notes": ["The spectrum is that of independent particles, without local fields or spin–orbit coupling. The free electrons' damping isn't calculated, but taken as 0.1 eV. The transitions between bands are smeared by 0.1 eV, and their lifetimes, which would smooth peaks and dips, are left out.", "A reflectance is a flat surface's at normal incidence, and the colour is that of its mirror reflection in daylight. They and ε are means over polarisations. The film is free-standing and has that mean ε, and the sunlight is AM1.5G. The sphere is far smaller than the wavelength, and a value for a range is a mean over photon energy.", "These are the figures of the magnetic order that is given, and can change much with that order. The plasma energy and colour can be far off if the moments are false. Local fields would change ε most for light polarised perpendicular to its layers.", "The lowest plasmon is taken as the first energy at which ε₁ rises through zero with an ε₂ under 2, or under 5 if that zero is sharp. The strongest peak of energy loss can lie far higher."], "caution": "The crystal's structure or ground state is in some doubt; see the notes after the results.", "structure": {"cell": {"a": 4.243, "c": 27.148}, "sites": [["Ba", "6c", 0, 0, 0.4233], ["Ni", "6c", 0, 0, 0.3218], ["Rh", "3a", 0, 0, 0]], "relaxed_in": "r²SCAN+rVV10", "starting_structure": "a calculated one from the Alexandria database"}, "values": {"unscreened_plasma_energy_of_free_electrons_eV": 2.73, "least_unscreened_plasma_energy_over_polarisations_eV": 1.76, "polarisation_of_plasmon_and_onset": "across c", "lowest_plasmon_eV": 6.51, "interband_onset_eV": null, "reflectance_percent": {"450 nm": 48, "550 nm": 47, "633 nm": 49, "650 nm": 50}, "permittivity_at_633_nm": {"ε1": -0.33, "ε2": 12}, "interband_ε2": {"0.5 eV": 36, "0.75 eV": 23, "1 eV": 32, "1.25 eV": 20, "1.5 eV": 17, "2 eV": 11, "3 eV": 10, "5 eV": 3.8}, "plasmonic_quality_−ε1/ε2_at_633_nm": 0.03, "colour_CIELAB": {"L*": 75, "a*": 1, "b*": 0, "C*": 1}, "sunlight_absorbed_by_an_opaque_piece_percent": 49, "daylight_through_a_10_nm_film_percent": 37, "width_of_hyperbolic_range_eV": 0.0, "absorption_of_a_small_sphere_in_water_um2_per_um3": {"400 to 700 nm": 21, "700 to 1350 nm": 6.1}, "mean_interband_ε2_from_800_to_2500_nm": 25}, "ground_state": {"method": "r²SCAN+rVV10", "program": "dft", "energy_above_hull_meV_per_atom": 18, "magnetic_order": "ferromagnetic", "kind_of_order_is_decided_in_this_method": false}, "notes_on_the_results": {"notes": ["The free electrons' plasma energy is 2.73 eV (3.1 across c and 1.8 along c). The plasmon is given for light polarised across c, where the crystal conducts best. That polarisation's ε₁ first rises through zero at 0.74 eV, but with an ε₂ of 32 that is too damped to count as a plasmon. The lowest zero that is sharp, or has little loss, is the plasmon at 6.51 eV. By axis, the lowest plasmons are: 6.51 eV (a zero at 0.74 eV is too damped) across c and none under 8 eV (a zero at 0.43 eV is too damped) along c.", "Up to 8 eV, the mean ε₂ of the transitions between bands has a local peak of 33 at 1.0 eV. For light polarised across c, the ε₂ of the transitions between bands is already over 1 at 0.3 eV, the lowest energy that is looked at, so no onset is given. A clear window, in which it stays under 1 just above the plasmon, is looked for only where the plasmon lies under 5 eV.", "At 633 nm, by axis, ε is −5.3 + 13i across c and 9.5 + 8.9i along c. Depending on the polarisation, it reflects 56% across c and 35% along c, a contrast of 21 points.", "The absorption of a small sphere of it in water has no strong, clear peak between 0.5 and 5 eV, but rises to 133 μm² per μm³ by 5 eV. The sphere's plasmon needs ε₁ near −3.5 and a small ε₂.", "From 0.95 eV to 3.61 eV, ε₁ is negative for one polarisation and positive for another, and that is the widest of several such stretches. But to count as hyperbolic it has to be larger in size than ε₂ in both, and no such range is 0.05 eV wide. Within that stretch it comes nearest at 2.72 eV, where ε is −3.9 + 8.6i across c and 7.0 + 13i along c.", "The remaining notes are on the crystal's structure and ground state.", "The magnetic order is undecided, since no order with opposed spins was tried. DFT often gives a metal weak moments that the real one lacks, so this one's may not be real."]}, "run_times": {"this_property": ["r²SCAN+rVV10 single point with independent-particle optics (5 atoms, 722 k-points, 361-point k-mesh for the optics, 102 bands, k·p interpolation between the k-points, spin-polarised): 39 s on 16 vCPUs (AMD EPYC)."]}}